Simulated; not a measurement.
{"formula": "HfZn22", "space_group": "Fd-3m", "property": "relaxed structure and formation energy", "method": {"name": "r²SCAN", "program": "dft", "known_error": "On alloys and other crystals with few anions or none in our tests, it missed measured formation enthalpies by 0.05 eV per atom and volumes by 1.5% on average. Its competing phases and elements may have used any of our builds. Put on one zero, their energies agreed within 0.13 meV per atom in nine of ten, but about one magnetic run in fifty ended in another state."}, "notes": ["A learned potential took the relaxation's first steps, and DFT finished it. No distortion of lower symmetry was looked for, except any that an order of spins or orbitals brings, so the crystal may be unstable against one.", "The values with spin–orbit coupling rest on a further run, with no atom moved. All the others leave it out.", "The hull is built from a list of measured and predicted phases of these elements, in the same method. Most of those were relaxed by a learned potential and then loosely by DFT, which in a few left the potential's cell as it was.", "In our tests the cohesive energies of 22 transition metals missed by 0.4 eV per atom on average, and a compound carries its elements' errors in proportion.", "The states at the Fermi level are averaged over about 0.1 eV.", "A label such as Zn1 counts that element's sites, in the structure's order.", "The formation energy is relative to hcp Hf and hcp Zn.", "Our list of phases has no other structure of this formula, so none was compared."], "values": {"formation_energy_eV_per_atom": -0.058, "energy_above_hull_meV_per_atom": 2, "cohesive_energy_eV_per_atom": 1.74, "band_gap_eV": 0.0, "states_at_fermi_level_per_eV_per_atom": 0.15, "unenhanced_sommerfeld_coefficient_mJ_per_K2_per_mol_of_atoms": 0.36, "density_g_per_cm3": 8.01, "volume_Å3_per_atom": 14.58, "magnetic_order": "none", "formation_energy_with_spin_orbit_eV_per_atom": -0.057, "band_gap_with_spin_orbit_eV": 0.0, "states_at_fermi_level_with_spin_orbit_per_eV_per_atom": 0.15, "dimensions_of_bonding": 3, "is_polar": false, "nearest_neighbours_Å": {"Zn–Zn": 2.46, "Hf–Zn": 2.97}, "neighbours": {"Hf": "16 Zn (12 at 2.97 and 4 at 3.01 Å)", "Zn1": "12 Zn at 2.92 Å and 2 Hf at 3.01 Å", "Zn2": "12 Zn (6 at 2.46 and 6 at 2.79 Å) [icosahedron]", "Zn3": "12 Zn at 2.46 to 2.79 Å", "Zn4": "11 Zn at 2.49 to 2.92 Å and 1 Hf at 2.97 Å"}, "lowest_mixture_of_other_formulas": [{"formula": "HfZn12", "space_group": "I4/mmm", "share_of_atoms": 0.565, "formation_energy_eV_per_atom": -0.106, "structure_is_from": "Alexandria"}, {"formula": "Zn", "share_of_atoms": 0.435}], "energy_above_that_mixture_meV_per_atom": 2}, "structure": {"origin_choice": 2, "cell": {"a": 13.895}, "sites": [["Hf", "8a", 0.125, 0.125, 0.125], ["Zn", "16c", 0, 0, 0], ["Zn", "16d", 0.5, 0.5, 0.5], ["Zn", "48f", 0.4854, 0.125, 0.125], ["Zn", "96g", 0.0617, 0.0617, 0.319]], "relaxed_in": "r²SCAN", "before_relaxation": {"source": "a calculated one from the Materials Project", "space_group": "Fd-3m", "origin_choice": 2, "cell": {"a": 13.91}, "sites": [["Hf", "8a", 0.125, 0.125, 0.125], ["Zn", "16c", 0, 0, 0], ["Zn", "16d", 0.5, 0.5, 0.5], ["Zn", "48f", 0.4852, 0.125, 0.125], ["Zn", "96g", 0.0618, 0.0618, 0.3187]]}}, "notes_on_the_results": {"notes": ["The relaxed crystal is itself among the listed phases, one from the Materials Project, and the Materials Project or the COD lists a sample in its space group.", "No lower state came from starting with parallel spins."]}, "run_times": {"relaxation_and_ground_state": ["The learned potential PET-MAD, first guess at the structure, which DFT may not use (46 atoms): 12 s on 4 vCPUs (AMD EPYC).", "r²SCAN single point (46 atoms, 16 k-points, spin-polarised): 26 s on 4 vCPUs (AMD EPYC).", "r²SCAN single point, 4 runs (46 atoms): from 10 s (4×4×4 k-mesh, light settings) to 18 s (4×4×4 k-mesh, spin-polarised, light settings) on 16 vCPUs (AMD EPYC), summing to 60 s.", "r²SCAN relaxation (46 atoms, 4×4×4 k-mesh, 5 steps): 20 s on 16 vCPUs (AMD EPYC).", "r²SCAN single point with band energies (46 atoms, 4×4×4 k-mesh, bands at 32 k-points): 28 s on 16 vCPUs (AMD EPYC).", "r²SCAN single point with density of states (46 atoms, 3×3×3 k-mesh, 6×6×6 k-mesh for the density of states): 18 s on 16 vCPUs (AMD EPYC).", "r²SCAN+SOC single point with density of states (46 atoms, 3×3×3 k-mesh, 6×6×6 k-mesh for the density of states): 49 s on 16 vCPUs (AMD EPYC).", "Together these used 49 vCPU-minutes."]}}